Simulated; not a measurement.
{"formula": "K4TlBr5", "space_group": "I4/m", "property": "relaxed structure and formation energy", "method": {"name": "r²SCAN+rVV10", "program": "our DFT code"}, "notes": ["A learned potential took the relaxation's first steps, and DFT finished it. No distortion of lower symmetry was looked for, except any that an order of spins or orbitals brings, so the crystal may be unstable against one.", "The values with spin–orbit coupling rest on a further run, with no atom moved. All the others leave it out. In our tests on six compounds, our DFT code and VASP differed by 0.01 eV per atom on average in the coupling's effect on the formation energy.", "The hull is built from a list of measured and predicted phases of these elements, in the same method. Most of those were relaxed by a learned potential and then loosely by DFT, which in a few left the potential's cell as it was.", "Without spin–orbit coupling, which lowers free atoms of Tl, Pb, Bi and Po, the cohesive energy is too high.", "A label such as Br1 counts that element's sites, in the structure's order.", "The formation energy is relative to bcc K, hcp Tl and solid Br₂.", "Our list of phases has no other structure of this formula, so none was compared.", "Without spin–orbit coupling, the gap in r²SCAN+rVV10 of a halide of Tl or Pb is typically about 10% too narrow.", "With spin–orbit coupling a gap in r²SCAN+rVV10 is usually too narrow, so it needn't be nearer the real one than the gap without."], "structure": {"cell": {"a": 10.364, "c": 6.553}, "sites": [["K", "8h", 0.2006, 0.398, 0], ["Tl", "2a", 0, 0, 0], ["Br", "2b", 0, 0, 0.5], ["Br", "8h", 0.101, 0.6964, 0]], "relaxed_in": "r²SCAN+rVV10", "before_relaxation": {"source": "a calculated one from the Alexandria database", "space_group": "I4/m", "cell": {"a": 10.604, "c": 6.701}, "sites": [["K", "8h", 0.2003, 0.3983, 0], ["Tl", "2a", 0, 0, 0], ["Br", "2b", 0, 0, 0.5], ["Br", "8h", 0.1007, 0.6974, 0]]}}, "values": {"formation_energy_eV_per_atom": -1.768, "energy_above_hull_meV_per_atom": 6, "cohesive_energy_eV_per_atom": 3.11, "band_gap_eV": 4.08, "gap_is_direct": false, "least_direct_gap_eV": 4.1, "density_g_per_cm3": 3.59, "volume_Å3_per_atom": 35.19, "magnetic_order": "none", "formation_energy_with_spin_orbit_eV_per_atom": -1.749, "band_gap_with_spin_orbit_eV": 3.6, "least_direct_gap_with_spin_orbit_eV": 3.6, "dimensions_of_bonding": 3, "is_polar": false, "nearest_neighbours_Å": {"K–Br": 3.26, "Tl–Br": 3.28}, "neighbours": {"K": "6 Br (2 at 3.26, 1 at 3.27 and 3 at 3.28 Å) [KBr₆ octahedron]", "Tl": "6 Br (2 at 3.28 and 4 at 3.32 Å) [TlBr₆ octahedron]", "Br1": "2 Tl at 3.28 Å and 4 K at 3.28 Å", "Br2": "5 K (2 at 3.26, 1 at 3.27 and 2 at 3.28 Å) and 1 Tl at 3.32 Å"}, "lowest_mixture_of_other_formulas": [{"formula": "KBr", "space_group": "Fm-3m", "share_of_atoms": 0.8, "formation_energy_eV_per_atom": -1.979, "structure_is_from": "the Materials Project"}, {"formula": "TlBr", "space_group": "Pm-3m", "share_of_atoms": 0.2, "formation_energy_eV_per_atom": -0.954, "structure_is_from": "the Materials Project"}], "energy_above_that_mixture_meV_per_atom": 6}, "notes_on_the_results": {"notes": ["Through its 6 Br, Tl shares corners with 2 Tl (Tl–Br–Tl 180°). That count leaves out K.", "The relaxed crystal is itself among the listed phases, one from Alexandria.", "No moments survive from a start with parallel spins.", "The band gap is indirect, from the zone-boundary point k = (0.5, 0.5, 0.5) to the zone-boundary point k = (0.5, 0, 0.5). The least direct gap lies at the zone-boundary point k = (0.5, 0, 0.5). Here k is in the reciprocal axes of the conventional cell."], "on_the_method": {"known_error": "On compounds with a large volume per atom in our tests, it missed measured formation enthalpies by 0.06 eV per atom and volumes by 1.7% on average. Its competing phases and elements may have used any of our builds. Put on one zero, their energies agreed within 0.13 meV per atom in nine of ten, but about one magnetic run in fifty ended in another state."}}, "run_times": {"relaxation_and_ground_state": ["The learned potential PET-MAD, first guess at the structure, which DFT may not use (10 atoms): 10 s on 4 vCPUs (Intel Xeon).", "Our DFT code, r²SCAN+rVV10 single point, 2 runs (10 atoms): 7 s (3×3×3 k-mesh) and 9 s (32 k-points, spin-polarised) on 4 vCPUs (AMD EPYC).", "Our DFT code, r²SCAN+rVV10 relaxation (10 atoms, 32 k-points, 5 steps): 13 s on 4 vCPUs (AMD EPYC).", "Our DFT code, r²SCAN+rVV10 relaxation (10 atoms, 108 k-points, 2 steps): 6 s on 16 vCPUs (AMD EPYC).", "Our DFT code, r²SCAN+rVV10 single point with band energies (10 atoms, 32 k-points, bands at 38 k-points): 6 s on 16 vCPUs (AMD EPYC).", "Our DFT code, r²SCAN+rVV10 single point with band energies (10 atoms, 32 k-points, bands at 29 k-points): 8 s on 4 vCPUs (AMD EPYC).", "Our DFT code, r²SCAN+rVV10+SOC single point with band energies, 2 runs (10 atoms, 3×3×3 k-mesh): 6 s (bands at 10 k-points) and 8 s (with a search for the band edges over many further k-points) on 16 vCPUs (AMD EPYC).", "Together these used 10 vCPU-minutes."]}}